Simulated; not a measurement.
{"material": "amorphous Dy₀.₈Si₀.₂O₁.₆ on GaN", "family": "amorphous insulators on GaN and silicon carbide", "design": {"channel": "GaN", "host": "Dy", "guest": "Si", "share": 0.2, "nitrogen": 0}, "what": "band alignment of amorphous Dy₀.₈Si₀.₂O₁.₆ on GaN(0001)", "method": "The line-up is the mean of 10 stacks in r²SCAN, and the insulator's edges are the median of 6 vibrating cells in dielectric-dependent PBE0. All were quenched with the learned potential PET-MAD. The channel's edges are HSE06's, with spin–orbit coupling. The code is our DFT code, but for the channel's lattice and spin–orbit shift and the permittivity, which are VASP's. The interfaces are abrupt, with no interlayer. A stack has a gap if r²SCAN gives it over 0.3 eV at its one k-point. The others are averaged in, and the barriers are unsound if they are the majority. The optical permittivity is from r²SCAN in VASP.", "check_against_measurements": {"summary": "Barriers for holes were compared with 18 photoemission values from three groups, mostly of simple oxides on GaN. A change of insulator within one group's values was 0.63 eV off, against 1.03 eV for predicting no change, but among the metal oxides alone it was hardly better than predicting no change. Barriers for electrons failed the same check (1.6 eV off, no better than no change), and oxynitrides, the interface's own dipole and the other properties are unchecked.", "properties": {"barrier for holes": {"bar": "missed, with an error in a change of 0.63 eV, where 0.5 was allowed and predicting no change gives 1.03", "least_change_taken_as_resolved": "0.65 eV"}}, "failed": {"barrier for electrons": "an error in a change of 1.63 eV, against a bar of 0.50 and 1.60 for predicting no change"}}, "known_limit": "Against 12 measured cases on GaN and SiC, ten of this method's conduction edges were within about 0.8 eV, as often high as low. MgO's was about 3 eV too low, and that of an oxide of Al and Ti 1.5 eV too high. So a change in the barrier for electrons between insulators was no better than predicting none. Where our DFT code holds a lanthanide's 4f shell in the core, it uses pslibrary's PAW files with an added f projector. That projector was set by agreement with VASP, so a repeat in VASP isn't wholly independent.", "caveats": ["The learned potential treated Dy as Y. DFT has Dy with its 4f shell in the core, so the edges leave out any 4f levels.", "By our own rule, a cell is partly crystallised if its cations' strongest Bragg peak is over half a perfect crystal's. Glassy ones have 0.15 to 0.4 of it, and some lie between.", "The hybrid's gaps of these glasses can miss those of real films by about 2 eV either way. Silica's is 9.9 eV against a measured 8.9 (Afanas'ev and Stesmans, 2000), and MgO's barriers on GaN are 2.3 eV for holes and 0.1 for electrons, against a measured 1.2 and 2.8 (Supardan and colleagues, 2019)."], "percent_of_stacks_with_a_gap": 100.0, "channel_gap_ev": 3.154, "values": {"electron_barrier_ev": 2.078, "hole_barrier_ev": 0.889, "insulator_gap_ev": 6.121, "density_g_cm3": 7.271, "optical_permittivity": 3.515}, "standard_errors_of_sampling": {"electron_barrier_ev": 0.177, "hole_barrier_ev": 0.158, "insulator_gap_ev": 0.073, "density_g_cm3": 0.053, "optical_permittivity": 0.021}, "partly_crystallised_but_counted_with_the_rest": {"stacks": "0 of 10", "cells_of_the_glass": "0 of 6"}, "definitions": "The barrier for holes is the channel's valence edge less the insulator's, and that for electrons is the insulator's conduction edge less the channel's. By our own rule, the glass's valence edge passes over one filled level for every 20 anions, which in oxides usually puts it 0.2 to 0.7 eV under the highest, and with nitrogen can put it further. Its conduction edge passes over up to as many empty levels that are spread over fewer than ten atoms.", "run_times": ["r²SCAN and HSE06 on the channel's crystal in our DFT code (4 atoms): 11 s on 16 vCPUs (Intel Xeon).", "melt, quench and vibrations of the glass with PET-MAD, 6 runs (104 atoms): 2,718 to 3,386 s each on 4 vCPUs (AMD EPYC).", "r²SCAN relaxation of the glass in our DFT code, 6 runs (104 atoms): 102 to 587 s each on 16 vCPUs (AMD EPYC, Intel Xeon).", "levels of the glass in our DFT code, once with HSE06 and twice with dielectric-dependent PBE0, 6 runs (104 atoms): 257 to 673 s each on 16 vCPUs (AMD EPYC, Intel Xeon).", "melt and quench of the insulator on the channel with PET-MAD, 10 runs (281 atoms): 924 to 1,622 s each on 16 vCPUs (AMD EPYC, Intel Xeon).", "r²SCAN relaxation of the stack in our DFT code, 10 runs (371 atoms): 361 to 943 s each on 16 vCPUs (AMD EPYC, Intel Xeon)."]}